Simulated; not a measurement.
{"formula": "Sc13Hf3", "space_group": "Amm2", "property": "relaxed structure and formation energy", "method": {"name": "r²SCAN", "program": "dft", "known_error": "On alloys and other crystals with few anions or none in our tests, it missed measured formation enthalpies by 0.05 eV per atom and volumes by 1.5% on average. Its competing phases and elements may have used any of our builds. Put on one zero, their energies agreed within 0.13 meV per atom in nine of ten, but about one magnetic run in fifty ended in another state."}, "notes": ["A learned potential took the relaxation's first steps, and DFT finished it. No distortion of lower symmetry was looked for, except any that an order of spins or orbitals brings, so the crystal may be unstable against one.", "The values with spin–orbit coupling rest on a further run, with no atom moved and the spins started along c. All the others leave it out.", "The hull is built from a list of measured and predicted phases of these elements, in the same method. Most of those were relaxed by a learned potential and then loosely by DFT, which in a few left the potential's cell as it was.", "In our tests the cohesive energies of 22 transition metals missed by 0.4 eV per atom on average, and a compound carries its elements' errors in proportion.", "The states at the Fermi level are averaged over about 0.1 eV.", "A label such as Sc1 counts that element's sites, in the structure's order.", "The formation energy is relative to hcp Sc (ferromagnetic in r²SCAN, unlike the real metal; the moments lower that metal by about 40 meV per Sc atom) and hcp Hf.", "Our list of phases has no other structure of this formula, so none was compared.", "r²SCAN can give a metal moments that are too large, or that the real one lacks, and can choose the wrong order."], "structure": {"cell": {"a": 6.553, "b": 10.46, "c": 11.329}, "sites": [["Sc", "2a", 0, 0, -0.0008], ["Sc", "2a", 0, 0, 0.4956], ["Sc", "2b", 0.5, 0, 0], ["Sc", "4c", 0.2518, 0, 0.7461], ["Sc", "4d", 0, 0.2408, 0.1666], ["Sc", "4e", 0.5, 0.2443, 0.1635], ["Sc", "8f", 0.253, 0.2417, 0.4138], ["Hf", "2b", 0.5, 0, 0.4953], ["Hf", "4c", 0.2531, 0, 0.2487]], "relaxed_in": "r²SCAN", "before_relaxation": {"source": "a calculated one from the Alexandria database", "space_group": "Amm2", "cell": {"a": 6.556, "b": 10.28, "c": 11.364}, "sites": [["Sc", "2a", 0, 0, 0], ["Sc", "2a", 0, 0, 0.4938], ["Sc", "2b", 0.5, 0, 0.0029], ["Sc", "4c", 0.2533, 0, 0.7464], ["Sc", "4d", 0, 0.2431, 0.1663], ["Sc", "4e", 0.5, 0.2487, 0.1634], ["Sc", "8f", 0.2522, 0.2448, 0.4139], ["Hf", "2b", 0.5, 0, 0.4948], ["Hf", "4c", 0.2547, 0, 0.2493]]}}, "values": {"formation_energy_eV_per_atom": 0.014, "energy_above_hull_meV_per_atom": 15, "cohesive_energy_eV_per_atom": 4.45, "band_gap_eV": 0.0, "states_at_fermi_level_per_eV_per_atom": 0.81, "unenhanced_sommerfeld_coefficient_mJ_per_K2_per_mol_of_atoms": 1.91, "density_g_per_cm3": 4.79, "volume_Å3_per_atom": 24.27, "magnetic_order": "ferromagnetic", "kind_of_order_is_decided_in_this_method": true, "net_moment_μB_per_formula_unit": 6.62, "formation_energy_with_spin_orbit_eV_per_atom": 0.011, "band_gap_with_spin_orbit_eV": 0.0, "states_at_fermi_level_with_spin_orbit_per_eV_per_atom": 0.82, "dimensions_of_bonding": 3, "is_polar": true, "nearest_neighbours_Å": {"Sc–Hf": 3.14, "Sc–Sc": 3.15}, "neighbours": {"Sc1, Sc3, Sc5 and Sc7": "10 Sc at 3.15 to 3.33 Å and 2 Hf at 3.14 to 3.28 Å [anticuboctahedron]", "Sc2": "8 Sc (4 at 3.16, 2 at 3.28 and 2 at 3.33 Å) and 4 Hf (2 at 3.25 and 2 at 3.28 Å) [anticuboctahedron]", "Sc4": "11 Sc at 3.25 to 3.31 Å and 1 Hf at 3.27 Å [anticuboctahedron]", "Sc6": "9 Sc at 3.16 to 3.28 Å and 3 Hf (2 at 3.18 and 1 at 3.28 Å) [anticuboctahedron]", "Hf1": "10 Sc (4 at 3.14, 2 at 3.27 and 4 at 3.28 Å) and 2 Hf at 3.23 Å [anticuboctahedron]", "Hf2": "9 Sc at 3.14 to 3.28 Å and 3 Hf (1 at 3.23, 1 at 3.24 and 1 at 3.32 Å) [anticuboctahedron]"}, "lowest_mixture_of_other_formulas": [{"formula": "Sc", "share_of_atoms": 0.775}, {"formula": "ScHf5", "space_group": "P-62m", "share_of_atoms": 0.225, "formation_energy_eV_per_atom": -0.006, "structure_is_from": "the Materials Project"}], "energy_above_that_mixture_meV_per_atom": 15}, "notes_on_the_results": {"notes": ["The relaxed crystal is itself among the listed phases, one from Alexandria."]}, "run_times": {"relaxation_and_ground_state": ["The learned potential PET-MAD, first guess at the structure, which DFT may not use (16 atoms): 10 s on 4 vCPUs (Intel Xeon).", "r²SCAN single point, 2 runs (16 atoms): 31 s (120 k-points, light settings) and 38 s (24 k-points, spin-polarised) on 4 vCPUs (AMD EPYC).", "r²SCAN single point, 68 runs (spin-polarised): from 16 s (16 atoms, 120 k-points, light settings) to 3.0 min (32 atoms, 60 k-points, light settings) on 16 vCPUs (AMD EPYC), summing to 57 min.", "r²SCAN relaxation (16 atoms, 96 k-points, spin-polarised, 5 steps): 57 s on 16 vCPUs (AMD EPYC).", "r²SCAN single point with band energies (16 atoms, 256 k-points, bands at 123 k-points, spin-polarised): 95 s on 16 vCPUs (AMD EPYC).", "r²SCAN single point with density of states (16 atoms, 54 k-points, 432-point k-mesh for the density of states, spin-polarised): 49 s on 16 vCPUs (AMD EPYC).", "r²SCAN+SOC single point with density of states (16 atoms, 54 k-points, 432-point k-mesh for the density of states): 2.3 min on 16 vCPUs (AMD EPYC).", "Together these used 17 vCPU-hours."]}}